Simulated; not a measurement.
{"formula": "Y2O2Se", "space_group": "P6_3/mmc", "property": "refractive index and optical absorption", "method": {"name": "r²SCAN by independent particles, moved to HSE06's gap, without excitons, local fields, phonons or spin–orbit coupling", "program": "dft", "known_error": "In our tests on 54 crystals with direct gaps over 1.2 eV, it missed the refractive index measured below the gap by 3% on average, while Abbe numbers were about a quarter too high, and absorption near the edge was often only half the measured."}, "notes": ["The onsets share the error of HSE06's gap. In our tests on 150 semiconductors to which it gave 1 to 4 eV, HSE06 missed the measured gap by 0.3 eV on average, and was up to about 1 eV too narrow in ionic ones.", "The remaining notes are on the crystal's structure and ground state.", "The gap in r²SCAN is typically 20 to 30% too narrow, by our tests."], "caution": "Some of these results are doubtful; see the notes after them.", "values": {"refractive_index_at_long_wavelengths": 2.24, "electronic_permittivity": 5.0, "refractive_index_at_589_nm": 2.31, "refractive_index_at_589_nm_by_polarisation": {"across c": 2.3, "along c": 2.34}, "birefringence_at_long_wavelengths": 0.043, "birefringence_at_589_nm": 0.043, "abbe_number": 23, "onset_of_direct_absorption_at_1_per_μm_eV": 3.76, "onset_above_band_gap_eV": 0.67, "onset_of_direct_absorption_at_10_per_μm_eV": 4.75, "direct_absorption_at_589_nm_per_μm": 0, "efficiency_of_an_ideal_solar_cell_0.5_μm_thick_by_direct_absorption_percent": 0.6}, "structure": {"cell": {"a": 3.826, "c": 13.682}, "sites": [["Y", "4f", "1/3", "2/3", 0.1039], ["O", "4f", "1/3", "2/3", 0.5629], ["Se", "2b", 0, 0, 0.25]], "relaxed_in": "r²SCAN", "starting_structure": "a calculated one from the Alexandria database"}, "ground_state": {"method": "r²SCAN", "program": "dft", "energy_above_hull_meV_per_atom": 0, "magnetic_order": "none"}, "notes_on_the_results": {"notes": ["Every transition is moved up by 0.50 eV, which makes the least direct gap 3.20 eV, as in HSE06. The band gap in HSE06 is 3.09 eV, and without phonons nothing is absorbed between the two.", "The transition across r²SCAN's least direct gap, at Γ, is forbidden or nearly so: its Kane energy 2|p|²/m is under 0.01 eV. The first transition at that point whose mean Kane energy is 1 eV or more lies 0.66 eV higher.", "Direct absorption that is under 1 per μm, but can still matter in a thick piece, begins at the least direct gap of 3.20 eV.", "Some polarisation reaches 1 per μm at 3.69 eV, and at 4.23 eV all of them do, a spread of 0.54 eV. By axis, it is first reached at 3.69 eV across c and 4.23 eV along c.", "Up to 10 eV, the mean ε₂, smoothed, has peaks of 9.2 at 6.6 eV and 8.9 at 7.3 eV.", "Sunlight (AM1.5G) offers 1.4 mA/cm² above the band gap of 3.09 eV, of which a film 500 nm thick on a mirror, with no reflection at its front, absorbs 0.2 by direct transitions. With only the radiative loss of a perfect absorber with that gap, a film's efficiency would be 0.6%.", "Spin–orbit coupling, which is left out, narrows the least direct gap by 0.15 eV, and may move the onsets by as much."]}, "run_times": {"this_property": ["HSE06 single point (10 atoms, 72 k-points): 15 s on 16 vCPUs (AMD EPYC).", "r²SCAN single point with independent-particle optics, 2 runs (10 atoms, 128 k-points): 8 s (1 k-point for the optics, 38 empty bands) and 3.2 min (56 empty bands) on 4 vCPUs (AMD EPYC).", "Together these used 17 vCPU-minutes."]}}